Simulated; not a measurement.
{"formula": "KNaHfF6", "space_group": "P-31c", "property": "orbital make-up of the electronic states", "method": {"name": "r²SCAN, with Löwdin's projections of the states", "program": "our DFT code", "known_error": "In our tests on 61 crystals, our DFT code and VASP agreed within 0.05 eV on a centre and 1 point on a share nine times in ten, but another choice of orbitals often changes a share by 10 to 60% of itself, and typically moves a centre by 0.1 eV, or by 0.3 for an early metal's d and 0.7 for a metal's p."}, "notes": ["Our DFT code projects the states on free atoms' orbitals, made orthogonal by Löwdin's method, and our own script averages over energy, so counts and shares are approximate.", "A shell's centre is the mean energy of the middle 80% of its filled states, over all its element's atoms, and its marks are the means around their 10% and 90% points. Its count includes its share of the bonds, so a formally empty shell has one too.", "What a shell has below the lowest energy that is counted, as in the 2s bands of N, O and F, is left out, so its count can be short.", "Energies are from the valence-band top, and states are counted down to −12 eV, or −17 for K 3p. A shell may have gaps between its marks, so its centre is a mean and needn't be a level. Weight in a distant band can pull a mark far out, and the centre too.", "The shares of the highest filled and the lowest empty state are means over any states that are degenerate with them. Those within 0.3 eV can differ, since a flatter band nearby can outweigh that state.", "These states are calculated without spin–orbit coupling, which would split Hf 5d.", "The remaining notes are on the crystal's structure and ground state.", "The gap of a halide in r²SCAN is typically 25 to 35% too narrow, by our tests."], "caution": "Some of these results are doubtful; see the notes after them.", "structure": {"cell": {"a": 5.802, "c": 10.767}, "sites": [["K", "2b", 0, 0, 0], ["Na", "2c", "1/3", "2/3", 0.25], ["Hf", "2d", "2/3", "1/3", 0.25], ["F", "12i", 0.0369, 0.3898, 0.6464]], "relaxed_in": "r²SCAN", "starting_structure": "a calculated one from the Alexandria database"}, "values": {"filled_shells": {"K 3p": {"electrons_per_atom": 6.0, "centre_eV": -8.46, "lower_mark_eV": -8.5, "upper_mark_eV": -8.4}, "Hf 5d": {"electrons_per_atom": 1.4, "centre_eV": -1.83, "lower_mark_eV": -2.2, "upper_mark_eV": -1.5}, "F 2p": {"electrons_per_atom": 5.6, "centre_eV": -0.84, "lower_mark_eV": -2.1, "upper_mark_eV": -0.1}}, "shares_within_0.3_eV_of_the_valence_band_top_percent": {"F 2p": 99, "the rest": 1}, "shares_within_0.3_eV_of_the_conduction_band_bottom_percent": {"Hf 5d": 6, "F 2p": 2, "the rest": 92}, "shares_of_the_highest_filled_state_percent": {"F 2p": 99, "the rest": 1}, "shares_of_the_lowest_empty_state_percent": {"Hf 5d": 3, "the rest": 97}}, "ground_state": {"method": "r²SCAN", "program": "our DFT code", "energy_above_hull_meV_per_atom": 32, "magnetic_order": "none"}, "notes_on_the_results": {"notes": ["The highest energy at which K 3p holds most of the states is −8.44 eV, and the next band begins 0.30 eV above that.", "The rest of the states lies in shells that aren't named, such as most elements' outer s, or in no orbital, as between the atoms. At the conduction-band bottom it is so large that the named shells are a poor description. Most metals' empty p shells aren't projected on, so their neighbours' counts and shares take in part of that weight."]}, "run_times": {"this_property": ["Our DFT code, r²SCAN single point with density of states (18 atoms, 75 k-points, 726-point k-mesh for the density of states): 23 s on 16 vCPUs (Intel Xeon)."]}}